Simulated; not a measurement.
{"formula": "ZnP2N4", "space_group": "R-3", "property": "band gap under pressure", "method": {"name": "r²SCAN, from cells of slightly less and more volume with the shape and atoms relaxed, at 0 K", "program": "dft", "known_error": "In our tests of r²SCAN on nine mostly stiff crystals without moments, the gap's dE/d ln V was on average 1.0 eV from the measured one and its dE/dP 7 meV per GPa, though a soft crystal's error per GPa can be many times that."}, "notes": ["The remaining notes are on the crystal's structure and ground state.", "The gap in r²SCAN is typically 20 to 30% too narrow, by our tests."], "caution": "Some of these results are doubtful; see the notes after them.", "structure": {"cell": {"a": 13.271, "c": 8.724}, "sites": [["Zn", "18f", 0.0179, 0.2123, 0.2548], ["P", "18f", 0.004, 0.2024, 0.9173], ["P", "18f", 0.0223, 0.2147, 0.584], ["N", "18f", 0.0031, 0.6509, 0.7524], ["N", "18f", 0.0613, 0.194, 0.7537], ["N", "18f", 0.0886, 0.2122, 0.0568], ["N", "18f", 0.1069, 0.2172, 0.4462]], "relaxed_in": "r²SCAN", "starting_structure": "a guess, made by putting other elements into another crystal's structure, and relaxing or resizing it with learned potentials"}, "values": {"gap_slope_with_pressure_meV_per_GPa": 25.2, "gap_slope_with_log_volume_eV": -5.71, "least_direct_gap_slope_with_log_volume_eV": null, "hydrostatic_bulk_modulus_GPa": 226}, "ground_state": {"method": "r²SCAN", "program": "dft", "energy_above_hull_meV_per_atom": 0, "band_gap_eV": 4.98, "magnetic_order": "none"}, "notes_on_the_results": {"notes": ["With 2% less and more volume (steps of 0.02 in ln V), and the shape and atoms relaxed, the pressure changes by +4.71 and −4.33 GPa, which is a bulk modulus of 226 GPa. Each 1% of volume changes a by 0.35% and c by 0.30%.", "The r²SCAN gap changes by +112 meV when squeezed and by −116 meV when stretched, so dE/d ln V is −5.71 eV and dE/dP is 25.2 meV per GPa.", "The least direct gap changes by +100 meV when squeezed and by −111 meV when stretched. Those make no single slope. The squeezed side alone gives a dE/d ln V of −4.98 eV and the stretched side −5.57, and neither counts as a result."]}, "run_times": {"this_property": ["r²SCAN relaxation in a fixed cell, 5 runs (42 atoms, 5×5×5 k-mesh): from 21 s (3 steps) to 32 s (5 steps) on 16 vCPUs (AMD EPYC), summing to 2.0 min.", "r²SCAN single point with band energies, 3 runs (42 atoms, 3×3×3 k-mesh, bands at 32 k-points): 11 to 14 s each on 16 vCPUs (AMD EPYC), summing to 39 s.", "Together these used 43 vCPU-minutes."]}}